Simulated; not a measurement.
{"formula": "PrPt2", "space_group": "Fd-3m", "property": "relaxed structure and ground state", "method": {"name": "r²SCAN+D4", "program": "our DFT code", "in_general": "The crystal is relaxed with density functional theory in our DFT code, a plane-wave PAW code, using r²SCAN+D4, with spin. That is r²SCAN, a meta-GGA functional, with the D4 correction for dispersion forces. DFT starts from a learned potential's guess (PET-MAD or PET-OMat) where that lies near the starting structure, and from the starting structure too where the guess goes far. A few collinear magnetic orders are tried wherever a moment survives, and the relaxation keeps the starting symmetry unless such an order lowers it. All this is at 0 K, for perfectly ordered crystals, without zero-point energy, spin–orbit coupling or a Hubbard U. D4 adds an attraction between pairs of atoms, whose strength goes by their elements, their numbers of neighbours and their estimated charges, and a term for triples. For many elements the pairs' strength can change abruptly with the number of neighbours, which put steps of up to 40 meV per atom in the energies of their measured crystals as we scaled the cells. Such steps turned up with Be, Na, Mg, K, Ca, Cr, Mn, Fe, Co, Ni, Rb, Sr, Tc, Ru, Pd, In, Sn, Cs, Ba, Eu, Re, Os, Tl and Pb, though seldom with some of them. Smaller ones, of up to about 7 meV per atom, also turned up with some of the other elements, most often Mo and W.", "caveats": ["Holding 4f in the core leaves false steps in formation energy. Beyond La's own error against measurement, our sesquioxides in plain r²SCAN are bound too weakly by 0.4 eV for each Pr, 0.25 for Nd and 0.1 for Sm, and too strongly by up to 0.1 for Tb to Er and 0.2 for Tm.", "The steps are smaller in alloys. The energy above competing phases mostly cancels these steps. A frozen 4f shell overstates the lanthanides' contraction. In our r²SCAN tests against measured cells, insulators' volumes were typically 2% too large with Pr or Nd and 1 to 2% too small with Dy to Tm, against 0.5% too large with Y, La or Lu.", "Our PAW files hold the 4f electrons of Pr in the core, as those of a trivalent ion, so its 4f moments and levels are left out unless a method treats that shell by name."]}, "notes": ["Pr is calculated as trivalent, with its 4f electrons held in the core, so their moment and levels are left out. Its PAW file is pslibrary's, regenerated by Quantum ESPRESSO 7.5's atomic code with an added f projector that was set by agreement with VASP.", "Holding 4f in the core leaves false steps in formation energy. Beyond La's own error against measurement, our sesquioxides in plain r²SCAN are bound too weakly by 0.4 eV for each Pr, 0.25 for Nd and 0.1 for Sm, and too strongly by up to 0.1 for Tb to Er and 0.2 for Tm. Gd's and Lu's, with 4f in the valence, are 0.15 and 0.2 too weak on that scale. The steps are smaller in alloys. The energy above competing phases mostly cancels these steps. A frozen 4f shell overstates the lanthanides' contraction. In our r²SCAN tests against measured cells, insulators' volumes were typically 2% too large with Pr or Nd and 1 to 2% too small with Dy to Tm, against 0.5% too large with Y, La or Lu."], "values": {"volume_Å3_per_atom": 19.53, "density_g_per_cm3": 15.05, "formation_energy_eV_per_atom": -1.104, "band_gap_eV": 0.0, "magnetic_order_without_4f_moments": "none"}, "structure": {"origin_choice": 2, "cell": {"a": 7.768}, "sites": [["Pr", "8a", 0.125, 0.125, 0.125], ["Pt", "16d", 0.5, 0.5, 0.5]], "relaxed_in": "r²SCAN+D4", "starting_structure": "a measured one from the Crystallography Open Database", "before_relaxation": {"space_group": "Fd-3m", "origin_choice": 2, "cell": {"a": 7.709}, "sites": [["Pr", "8a", 0.125, 0.125, 0.125], ["Pt", "16d", 0.5, 0.5, 0.5]]}}, "measured": ["Measured at an unlisted temperature: a = 7.709 Å (Cryst. Electr. Field Eff. f-Electron Magn., Proc. 4th Int. Conf. 1981, 13, 1982; COD 1538203). The relaxed volume is 2.3% larger."], "notes_on_the_results": {"notes": ["Relaxed PrPt₂: space group Fd-3m, 6 atoms in the primitive cell, 19.53 Å³ per atom, 15.05 g/cm³", "Neighbours: Pr has 12 Pt at 3.22 Å and 4 Pr at 3.36 Å. Pt has 6 Pt at 2.75 Å and 6 Pr at 3.22 Å [icosahedron].", "Formation energy: −1.104 eV per atom, from double hcp Pr (space group P6_3/mmc) and fcc Pt (space group Fm-3m).", "Magnetism: no moments. No lower state came from starting with parallel spins. Pr's 4f moment is left out, since its 4f electrons are held in the core.", "Band gap (r²SCAN+D4): none, so it is a metal. Its electrons could fill whole bands, but these overlap the next by at least 0.81 eV. The density of states at the Fermi level, averaged over about 0.1 eV, is 0.26 per eV per atom."]}, "run_times": {"this_calculation": ["The learned potential PET-OMat, first guess at the structure, which DFT may not use (6 atoms): 7 s on 4 vCPUs (Intel Xeon).", "Our DFT code, r²SCAN+D4 single point, 5 runs (6 atoms): from 3 s (7×7×7 k-mesh, light settings) to 5 s (7×7×7 k-mesh, spin-polarised, light settings) on 4 vCPUs (AMD EPYC), summing to 21 s.", "Our DFT code, r²SCAN+D4 relaxation (6 atoms, 7×7×7 k-mesh, 5 steps): 6 s on 4 vCPUs (AMD EPYC).", "Our DFT code, r²SCAN+D4 single point with band energies, 4 runs (6 atoms, 7×7×7 k-mesh): from 4 s (bands at 28 k-points) to 8 s (bands at 234 k-points) on 4 vCPUs (AMD EPYC), summing to 21 s.", "Together these used 3.7 vCPU-minutes."]}}